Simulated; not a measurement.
{"formula": "SrCa2P2", "space_group": "P-3m1", "property": "point defect", "of": {"defect": "interstitial Ca"}, "method": {"name": "r²SCAN+rVV10 supercell at one k-point, searched from several starting structures in PBEsol, corrected for its size, and set against HSE06's band edges", "program": "VASP 6.6.1, with our DFT code for the band edges and the permittivity, and pydefect 0.10.1 for the correction"}, "notes": ["Charges from +2 to 0 were calculated, in a supercell of 50 atoms whose images lie 11.0 Å apart. There, at one mean-value k-point, away from Γ, VASP relaxed six defect structures with PBEsol, and then, with r²SCAN+rVV10, the best at each charge that the defect held. A relaxation stops, often at its first step in the second functional, once it is predicted to gain under 4 meV more in the first or 8 meV in the second, and that gain is counted. One that runs out of steps may have up to 50 meV left. The size correction (after Kumagai and Oba) uses a static permittivity of 12.0 to 14.9 by axis.", "Only its likeliest places were calculated, so a lower one may have been missed. Only the nearest neighbours are listed, so longer bonds may be left out.", "The remaining notes are on the crystal's structure and ground state.", "The gap in r²SCAN+rVV10 is typically 20 to 30% too narrow, by our tests."], "caution": "Some of these results are doubtful; see the notes after them.", "values": {"host_band_gap_eV": 2.32, "stable_charges": [2, 1, 0], "further_charges_may_be_stable": true, "transition_levels": [{"charges": "+2/+1", "above_valence_band_eV": 2.07, "below_conduction_band_eV": 0.25, "kind": "shallow donor"}, {"charges": "+1/0", "above_valence_band_eV": 2.26, "below_conduction_band_eV": 0.06, "kind": "shallow donor"}], "formation_energy_with_fermi_level_at_valence_band_top_eV": {"+2": -2.42, "+1": -0.34, "0": 1.92}, "formation_energy_with_fermi_level_in_mid_gap_eV": -0.09, "growth_for_these_energies": {"favours_the_defect": "most", "chemical_potentials_from_elements_at_0_K_eV": {"Ca": -0.05}, "in_equilibrium_with": ["elemental Sr", "solid Ca₅P₃ (structure by analogy)"]}, "opposite_growth": {"chemical_potentials_from_elements_at_0_K_eV": {"Ca": -1.48}, "in_equilibrium_with": ["solid Sr₂Ca₃P₄ (structure by analogy)"], "adds_to_formation_energy_eV": 1.43}}, "structure": {"cell": {"a": 4.689, "c": 7.435}, "sites": [["Sr", "1a", 0, 0, 0], ["Ca", "2d", "1/3", "2/3", 0.3532], ["P", "2d", "1/3", "2/3", 0.7555]], "relaxed_in": "r²SCAN+rVV10", "starting_structure": "a calculated one from the Alexandria database"}, "ground_state": {"method": "r²SCAN+rVV10", "program": "our DFT code", "energy_above_hull_meV_per_atom": 0, "magnetic_order": "none"}, "notes_on_the_results": {"notes": ["Aligned by the mean electrostatic potential, HSE06's valence-band top lies 0.24 eV below r²SCAN+rVV10's, and its conduction-band bottom 0.15 eV above r²SCAN+rVV10's, whose gap is 1.93 eV with the supercell's settings. Unless it is said below, a deep level stays put while those edges move, so its depth changes by that edge's shift.", "The level (+2/+1) is shallow: no deeper state of its electron was found by a search that began in PBEsol, and a hydrogen-like model with a calculated band mass of 0.75 free-electron masses binds it by roughly 0.25 eV. The level (+1/0) is shallow: no deeper state of its electron was found by a search that began in PBEsol, and a hydrogen-like model with a calculated band mass of 0.75 free-electron masses binds it by roughly 0.061 eV.", "At a charge of +2, it has 6 P at 3.09 to 3.15 Å, 6 Ca at 3.16 Å and 2 Sr at 3.75 Å.", "From its element at 0 K, whatever else that would form, it costs 0.05 eV less.", "No run was made at a negative charge, since the search stops where PBEsol shows no level of the defect's own for more electrons, so such a state isn't ruled out.", "With the Fermi level less than 1.21 eV above the valence-band top its energy is below zero, so it would form until it had pushed the Fermi level back."], "on_the_method": {"known_error": "This sort of defect wasn't checked systematically, but donors' levels deeper than 0.1 eV were 0.4 eV from measured ones on average, and anion vacancies' 0.6 eV; formation energies were 0.5 eV off for Schottky and Frenkel pairs, nearly all in halides, and a like calculation of neutral oxygen vacancies was 0.8 eV off."}}, "run_times": {"this_property": ["Our DFT code, r²SCAN single point, 2 runs (5 atoms): 5 s (75 k-points) and 7 s (320 k-points) on 4 vCPUs (AMD EPYC).", "Our DFT code, r²SCAN single point with band energies, 2 runs (5 atoms, 75 k-points): 5 s (bands at 21 k-points) and 9 s (bands at 68 k-points) on 4 vCPUs (AMD EPYC).", "Our DFT code, HSE06 single point with band energies (5 atoms, 75 k-points, bands at 4 k-points): 29 s on 16 vCPUs (AMD EPYC).", "Our DFT code, r²SCAN single point with band energies (5 atoms, 144 k-points, bands at 4 k-points): 7 s on 4 vCPUs (AMD EPYC).", "Our DFT code, r²SCAN DFPT Γ-point phonons, permittivity and Born charges with their ground state (5 atoms, 144 k-points, further k-points of its own for the field's response): 12 s on 16 vCPUs (AMD EPYC).", "pydefect, finite-size charge corrections, 5 runs: 2 to 3 s each on 4 vCPUs (AMD EPYC), summing to 11 s.", "Its runs, timed or not, include those on the perfect crystal, and any on an element, but not those behind its hull of competing phases."]}}